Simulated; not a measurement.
{"formula": "Ca3CoRhO6", "space_group": "C2/c", "property": "Bader charges", "method": {"name": "r²SCAN+U (U = 2.3 eV on Co), with Bader's analysis of the density", "program": "our DFT code", "known_error": "In our tests on over 100 crystals, our DFT code's and VASP's mean charges of an element differed by 0.01 e in the median, and by about 0.3 e at most, in perchlorates, where our DFT code's match a calculation with all the electrons."}, "notes": ["A Bader charge is not an oxidation state: in a salt it's usually smaller, and in an alloy it also counts how the atoms share the space.", "Our own script averages the atoms' charges, and gives any maximum of the density on a bond between two like atoms of a non-metal or metalloid to those atoms.", "The remaining notes are on the crystal's structure and ground state.", "r²SCAN+U can choose the wrong magnetic order, or give one to a crystal that really has none."], "caution": "The crystal's structure or ground state is in some doubt; see the notes after the results.", "structure": {"cell": {"a": 8.868, "b": 9.148, "c": 6.443, "beta": 92.6}, "sites": [["Ca", "4e", 0, 0.1182, 0.25], ["Ca", "8f", 0.1812, 0.4345, 0.3879], ["Co", "4e", 0, 0.7602, 0.25], ["Rh", "4c", 0.25, 0.25, 0], ["O", "8f", 0.0602, 0.3538, 0.0512], ["O", "8f", 0.1229, 0.0784, 0.9117], ["O", "8f", 0.222, 0.3139, 0.7037]], "relaxed_in": "r²SCAN+U (U = 2.3 eV on Co)", "starting_structure": "a calculated one from the Materials Project"}, "values": {"mean_charges_e": {"Ca": 1.59, "Co": 1.34, "Rh": 1.48, "O": -1.26}, "mean_basin_volumes_Å3": {"Ca": 11.4, "Co": 10.3, "Rh": 10.1, "O": 12.7}}, "ground_state": {"method": "r²SCAN+U", "program": "our DFT code", "energy_above_hull_meV_per_atom": 20, "magnetic_order": "antiferromagnetic"}, "notes_on_the_results": {"notes": ["The remaining notes are on the crystal's structure and ground state.", "The crystal has moments on Rh, which has no U, and in our tests on such compounds so narrow a gap in r²SCAN+U was typically a seventh of HSE06's.", "The ground state leaves out spin–orbit coupling, which is strong on Rh, and can change or remove the moments, and with them the order and any gap."]}, "run_times": {"this_property": ["Our DFT code, r²SCAN+U single point with Bader charges (44 atoms, 72 k-points, spin-polarised): 91 s on 16 vCPUs (AMD EPYC)."]}}